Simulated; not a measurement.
{"formula": "CaSiN2", "space_group": "Pbca", "property": "band gap under pressure", "method": {"name": "r²SCAN, from cells of slightly less and more volume with the shape and atoms relaxed, at 0 K", "program": "dft", "known_error": "In our tests of r²SCAN on nine mostly stiff crystals without moments, the gap's dE/d ln V was on average 1.0 eV from the measured one and its dE/dP 7 meV per GPa, though a soft crystal's error per GPa can be many times that."}, "notes": ["The remaining notes are on the crystal's structure and ground state.", "A real form can lie above another if it is made at high pressure or temperature. DFT can also misrank two forms, as r²SCAN puts rutile above anatase, and hcp Co above bcc.", "The gap in r²SCAN is typically 20 to 30% too narrow, by our tests."], "caution": "Some of these results are doubtful; see the notes after them.", "values": {"gap_slope_with_pressure_meV_per_GPa": null, "gap_slope_with_log_volume_eV": null, "least_direct_gap_slope_with_log_volume_eV": null, "hydrostatic_bulk_modulus_GPa": 142}, "structure": {"cell": {"a": 5.121, "b": 10.196, "c": 14.788}, "sites": [["Ca", "8c", 0.1521, 0.2257, 0.1875], ["Ca", "8c", 0.241, 0.509, 0.5651], ["Si", "8c", 0.1837, 0.23, 0.4373], ["Si", "8c", 0.2272, 0.5163, 0.812], ["N", "8c", 0.0949, 0.5232, 0.2156], ["N", "8c", 0.1486, 0.7231, 0.0354], ["N", "8c", 0.1953, 0.5732, 0.4091], ["N", "8c", 0.2234, 0.1799, 0.8382]], "relaxed_in": "r²SCAN", "starting_structure": "a measured one from the Crystallography Open Database"}, "ground_state": {"method": "r²SCAN", "program": "dft", "energy_above_hull_meV_per_atom": 14, "band_gap_eV": 4.01, "magnetic_order": "none"}, "notes_on_the_results": {"notes": ["With 2% less and more volume (steps of 0.02 in ln V), and the shape and atoms relaxed, the pressure changes by +2.92 and −2.76 GPa, which is a bulk modulus of 142 GPa. Each 1% of volume changes a by 0.45%, b by 0.42% and c by 0.13%.", "The r²SCAN gap changes by +34 meV when squeezed and by −92 meV when stretched. Those make no single slope. The squeezed side alone gives a dE/d ln V of −1.72 eV and the stretched side −4.61, and neither counts as a result.", "The least direct gap changes by +33 meV when squeezed and by −95 meV when stretched. Those make no single slope. The squeezed side alone gives a dE/d ln V of −1.64 eV and the stretched side −4.73, and neither counts as a result.", "The remaining notes are on the crystal's structure and ground state.", "The crystal lies 14 meV per atom above another structure of this formula, one from our own calculations in space group P2_12_12_1."]}, "run_times": {"this_property": ["r²SCAN relaxation in a fixed cell, 6 runs (64 atoms, 60 k-points): from 25 s (1 step) to 55 s (5 steps) on 16 vCPUs (AMD EPYC), summing to 4.3 min.", "r²SCAN single point with band energies, 3 runs (64 atoms, 16 k-points, bands at 49 k-points): 41 to 49 s each on 16 vCPUs (AMD EPYC), summing to 2.2 min.", "Together these used 1.7 vCPU-hours."]}}